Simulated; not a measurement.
{"formula": "FePO4·H2O", "space_group": "C2/c", "property": "Bader charges", "method": {"name": "r²SCAN+U (U = 2.5 eV on Fe), with Bader's analysis of the density", "program": "our DFT code", "known_error": "In our tests on over 100 crystals, our DFT code's and VASP's mean charges of an element differed by 0.01 e in the median, and by about 0.3 e at most, in perchlorates, where our DFT code's match a calculation with all the electrons."}, "notes": ["Sites are numbered by element in the order of the structure's list, and are given only where an element's atoms differ by 0.05 e or more.", "A Bader charge is not an oxidation state: in a salt it's usually smaller, and in an alloy it also counts how the atoms share the space.", "Our own script averages the atoms' charges, and gives any maximum of the density on a bond between two like atoms of a non-metal or metalloid to those atoms.", "The remaining notes are on the crystal's structure and ground state.", "In our tests on oxides, the gap in r²SCAN with a U missed measured ones by 0.5 eV on average, and was about as often too wide as too narrow.", "r²SCAN+U can choose the wrong magnetic order, or give one to a crystal that really has none."], "values": {"mean_charges_e": {"Fe": 2.03, "H": 0.66, "P": 3.89, "O": -1.45}, "charges_of_unlike_sites_e": {"O1": -1.28, "O2": -1.49, "O3": -1.5}, "mean_basin_volumes_Å3": {"Fe": 7.7, "H": 1.4, "P": 2.7, "O": 14.9}}, "structure": {"cell": {"a": 6.66, "b": 7.822, "c": 7.408, "beta": 114.51}, "sites": [["Fe", "4c", 0.25, 0.25, 0], ["H", "8f", 0.0928, 0.0395, 0.7034], ["P", "4e", 0, 0.42, 0.25], ["O", "4e", 0, 0.8857, 0.25], ["O", "8f", 0.0281, 0.3091, 0.0924], ["O", "8f", 0.2075, 0.4657, 0.8458]], "relaxed_in": "r²SCAN+U (U = 2.5 eV on Fe)", "starting_structure": "a calculated one from the Materials Project"}, "ground_state": {"method": "r²SCAN+U", "program": "our DFT code", "energy_above_hull_meV_per_atom": 0, "magnetic_order": "antiferromagnetic"}, "run_times": {"this_property": ["Our DFT code, r²SCAN+U single point with Bader charges (36 atoms, 120 k-points, spin-polarised): 35 s on 16 vCPUs (AMD EPYC)."]}}